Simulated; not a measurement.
{"formula": "LaSb3O9", "space_group": "Cmcm", "property": "infrared spectrum", "method": {"name": "r²SCAN, from the harmonic vibrations at Γ and the Born charges", "program": "dft", "known_error": "In our tests of r²SCAN on 200 measured infrared and Raman lines of 41 crystals, half of the frequencies were within 1.6% and nine in ten within 7%, soft ones worst, but no intensity was compared with a measurement."}, "notes": ["By symmetry, the optical modes are 11Ag + 8B1g + 6B2g + 11B3g, seen in Raman spectra alone; 12B1u + 12B2u + 8B3u, seen in infrared spectra alone; and 7Au, seen in neither.", "Only a few kinds of bond are examined in naming a mode's motion, so it may also stretch others.", "The lines are at their harmonic, transverse frequencies. Stability away from Γ wasn't calculated. Intensities are areas, averaged over directions and for a mole of the formula as it's written. A relative one has the largest as 100, and is null where symmetry forbids the line. Brackets give the direction of the field that is absorbed. Only the main shares of the kinetic energy are given.", "The values leave out spin–orbit coupling.", "The remaining notes are on the crystal's structure and ground state.", "The gap in r²SCAN is typically 20 to 30% too narrow, by our tests."], "structure": {"cell": {"a": 6.556, "b": 8.894, "c": 11.816}, "sites": [["La", "4c", 0, 0.2552, 0.25], ["Sb", "4a", 0, 0, 0], ["Sb", "8f", 0, 0.3783, 0.5917], ["O", "4c", 0, 0.5607, 0.25], ["O", "8f", 0, 0.1638, 0.6151], ["O", "8f", 0, 0.3961, 0.074], ["O", "16h", 0.196, 0.112, 0.0984]], "relaxed_in": "r²SCAN", "starting_structure": "a measured one from the Crystallography Open Database"}, "values": {"infrared_active_lines": 32, "strongest_line_cm-1": 629, "its_intensity_km_per_mol": 1599, "total_intensity_km_per_mol": 10442, "highest_polar_longitudinal_frequency_cm-1": 859, "lines": [{"frequency_cm-1": 56, "symmetry": "B1g", "relative_intensity": null, "raman_active": true, "kinetic_energy": "La 78%, O 18%"}, {"frequency_cm-1": 59, "symmetry": "B3u (∥ a)", "relative_intensity": 6, "raman_active": false, "kinetic_energy": "La 66%, O 18%, Sb 16%"}, {"frequency_cm-1": 61, "symmetry": "Au", "relative_intensity": null, "raman_active": false, "kinetic_energy": "Sb 72%, O 28%"}, {"frequency_cm-1": 84, "symmetry": "B1u (∥ c)", "relative_intensity": 0, "raman_active": false, "kinetic_energy": "Sb 75%, O 25%"}, {"frequency_cm-1": 96, "symmetry": "B1g", "relative_intensity": null, "raman_active": true, "kinetic_energy": "O 83%"}, {"frequency_cm-1": 104, "symmetry": "Ag", "relative_intensity": null, "raman_active": true, "kinetic_energy": "La 87%"}, {"frequency_cm-1": 108, "symmetry": "B2u (∥ b)", "relative_intensity": 7, "raman_active": false, "kinetic_energy": "La 59%, Sb 30%"}, {"frequency_cm-1": 110, "symmetry": "B2g", "relative_intensity": null, "raman_active": true, "kinetic_energy": "O 96%"}, {"frequency_cm-1": 145, "symmetry": "B3g", "relative_intensity": null, "raman_active": true, "kinetic_energy": "Sb 70%, O 29%"}, {"frequency_cm-1": 155, "symmetry": "B1u (∥ c)", "relative_intensity": 22, "raman_active": false, "kinetic_energy": "La 68%, Sb 20%"}, {"frequency_cm-1": 156, "symmetry": "B2u (∥ b)", "relative_intensity": 2, "raman_active": false, "kinetic_energy": "Sb 63%, O 23%"}, {"frequency_cm-1": 156, "symmetry": "Ag", "relative_intensity": null, "raman_active": true, "kinetic_energy": "Sb 51%, O 37%"}, {"frequency_cm-1": 163, "symmetry": "B3g", "relative_intensity": null, "raman_active": true, "kinetic_energy": "La 88%"}, {"frequency_cm-1": 180, "symmetry": "Au", "relative_intensity": null, "raman_active": false, "kinetic_energy": "O 78%, Sb 22%"}, {"frequency_cm-1": 182, "symmetry": "B1g", "relative_intensity": null, "raman_active": true, "kinetic_energy": "Sb 55%, O 42%"}, {"frequency_cm-1": 185, "symmetry": "B1u (∥ c)", "relative_intensity": 5, "raman_active": false, "kinetic_energy": "Sb 82%, O 17%"}, {"frequency_cm-1": 191, "symmetry": "B3u (∥ a)", "relative_intensity": 5, "raman_active": false, "kinetic_energy": "O 83%"}, {"frequency_cm-1": 201, "symmetry": "B2g", "relative_intensity": null, "raman_active": true, "kinetic_energy": "Sb 65%, O 35%"}, {"frequency_cm-1": 205, "symmetry": "B3u (∥ a)", "relative_intensity": 0, "raman_active": false, "kinetic_energy": "O 84%"}, {"frequency_cm-1": 236, "symmetry": "Au", "relative_intensity": null, "raman_active": false, "kinetic_energy": "O 73%, Sb 27%"}, {"frequency_cm-1": 239, "symmetry": "B2u (∥ b)", "relative_intensity": 12, "raman_active": false, "kinetic_energy": "Sb 82%"}, {"frequency_cm-1": 240, "symmetry": "B1g", "relative_intensity": null, "raman_active": true, "kinetic_energy": "O 100%"}, {"frequency_cm-1": 241, "symmetry": "B3u (∥ a)", "relative_intensity": 61, "raman_active": false, "kinetic_energy": "O 72%, Sb 28%"}, {"frequency_cm-1": 247, "symmetry": "B2g", "relative_intensity": null, "raman_active": true, "kinetic_energy": "O 81%, Sb 19%"}, {"frequency_cm-1": 249, "symmetry": "B2u (∥ b)", "relative_intensity": 6, "raman_active": false, "kinetic_energy": "Sb 78%, O 22%"}, {"frequency_cm-1": 257, "symmetry": "B1u (∥ c)", "relative_intensity": 2, "raman_active": false, "kinetic_energy": "Sb 77%"}, {"frequency_cm-1": 258, "symmetry": "B3g", "relative_intensity": null, "raman_active": true, "kinetic_energy": "Sb 61%, O 31%"}, {"frequency_cm-1": 261, "symmetry": "B1g", "relative_intensity": null, "raman_active": true, "kinetic_energy": "O 70%, Sb 26%"}, {"frequency_cm-1": 269, "symmetry": "Ag", "relative_intensity": null, "raman_active": true, "kinetic_energy": "O 75%, Sb 24%"}, {"frequency_cm-1": 279, "symmetry": "Au", "relative_intensity": null, "raman_active": false, "kinetic_energy": "O 94%"}, {"frequency_cm-1": 296, "symmetry": "B1u (∥ c)", "relative_intensity": 9, "raman_active": false, "kinetic_energy": "O 81%, Sb 19%"}, {"frequency_cm-1": 301, "symmetry": "B3g", "relative_intensity": null, "raman_active": true, "kinetic_energy": "O 59%, Sb 41%"}, {"frequency_cm-1": 304, "symmetry": "B2u (∥ b)", "relative_intensity": 20, "raman_active": false, "kinetic_energy": "O 93%"}, {"frequency_cm-1": 306, "symmetry": "Ag", "relative_intensity": null, "raman_active": true, "kinetic_energy": "Sb 54%, O 46%"}, {"frequency_cm-1": 306, "symmetry": "B3u (∥ a)", "relative_intensity": 2, "raman_active": false, "kinetic_energy": "O 63%, Sb 36%"}, {"frequency_cm-1": 338, "symmetry": "Au", "relative_intensity": null, "raman_active": false, "kinetic_energy": "Sb 66%, O 34%"}, {"frequency_cm-1": 339, "symmetry": "B2u (∥ b)", "relative_intensity": 31, "raman_active": false, "kinetic_energy": "O 75%, Sb 25%"}, {"frequency_cm-1": 357, "symmetry": "Ag", "relative_intensity": null, "raman_active": true, "kinetic_energy": "O 59%, Sb 41%"}, {"frequency_cm-1": 367, "symmetry": "B3u (∥ a)", "relative_intensity": 24, "raman_active": false, "kinetic_energy": "O 64%, Sb 36%"}, {"frequency_cm-1": 373, "symmetry": "B2g", "relative_intensity": null, "raman_active": true, "kinetic_energy": "O 99%"}, {"frequency_cm-1": 396, "symmetry": "B1g", "relative_intensity": null, "raman_active": true, "kinetic_energy": "O 99%"}, {"frequency_cm-1": 400, "symmetry": "B3g", "relative_intensity": null, "raman_active": true, "kinetic_energy": "O 99%"}, {"frequency_cm-1": 427, "symmetry": "B1u (∥ c)", "relative_intensity": 3, "raman_active": false, "kinetic_energy": "O 88%"}, {"frequency_cm-1": 428, "symmetry": "B2g", "relative_intensity": null, "raman_active": true, "kinetic_energy": "O 93%"}, {"frequency_cm-1": 429, "symmetry": "B1g", "relative_intensity": null, "raman_active": true, "kinetic_energy": "O 90%"}, {"frequency_cm-1": 434, "symmetry": "Ag", "relative_intensity": null, "raman_active": true, "kinetic_energy": "O 98%"}, {"frequency_cm-1": 443, "symmetry": "B2u (∥ b)", "relative_intensity": 34, "raman_active": false, "kinetic_energy": "O 91%"}, {"frequency_cm-1": 448, "symmetry": "B1u (∥ c)", "relative_intensity": 63, "raman_active": false, "kinetic_energy": "O 67%, Sb 32%", "motion": "stretches Sb–O"}, {"frequency_cm-1": 488, "symmetry": "B3u (∥ a)", "relative_intensity": 10, "raman_active": false, "kinetic_energy": "O 99%"}, {"frequency_cm-1": 490, "symmetry": "Au", "relative_intensity": null, "raman_active": false, "kinetic_energy": "O 99%"}, {"frequency_cm-1": 495, "symmetry": "B3g", "relative_intensity": null, "raman_active": true, "kinetic_energy": "O 89%"}, {"frequency_cm-1": 497, "symmetry": "B2u (∥ b)", "relative_intensity": 27, "raman_active": false, "kinetic_energy": "O 76%, Sb 24%", "motion": "stretches Sb–O"}, {"frequency_cm-1": 498, "symmetry": "Ag", "relative_intensity": null, "raman_active": true, "kinetic_energy": "O 88%"}, {"frequency_cm-1": 532, "symmetry": "B1u (∥ c)", "relative_intensity": 28, "raman_active": false, "kinetic_energy": "O 91%", "motion": "stretches Sb–O"}, {"frequency_cm-1": 560, "symmetry": "B3g", "relative_intensity": null, "raman_active": true, "kinetic_energy": "O 100%", "motion": "stretches Sb–O"}, {"frequency_cm-1": 570, "symmetry": "Ag", "relative_intensity": null, "raman_active": true, "kinetic_energy": "O 100%", "motion": "stretches Sb–O"}, {"frequency_cm-1": 572, "symmetry": "B2u (∥ b)", "relative_intensity": 0, "raman_active": false, "kinetic_energy": "O 94%", "motion": "stretches Sb–O"}, {"frequency_cm-1": 603, "symmetry": "B2g", "relative_intensity": null, "raman_active": true, "kinetic_energy": "O 97%", "motion": "stretches Sb–O"}, {"frequency_cm-1": 609, "symmetry": "B1g", "relative_intensity": null, "raman_active": true, "kinetic_energy": "O 97%", "motion": "stretches Sb–O"}, {"frequency_cm-1": 612, "symmetry": "B1u (∥ c)", "relative_intensity": 58, "raman_active": false, "kinetic_energy": "O 92%", "motion": "stretches Sb–O"}, {"frequency_cm-1": 624, "symmetry": "Au", "relative_intensity": null, "raman_active": false, "kinetic_energy": "O 94%", "motion": "stretches Sb–O"}, {"frequency_cm-1": 629, "symmetry": "B3u (∥ a)", "relative_intensity": 100, "raman_active": false, "kinetic_energy": "O 94%", "motion": "stretches Sb–O"}, {"frequency_cm-1": 635, "symmetry": "B3g", "relative_intensity": null, "raman_active": true, "kinetic_energy": "O 97%", "motion": "stretches Sb–O"}, {"frequency_cm-1": 645, "symmetry": "Ag", "relative_intensity": null, "raman_active": true, "kinetic_energy": "O 97%", "motion": "stretches Sb–O"}, {"frequency_cm-1": 669, "symmetry": "B1u (∥ c)", "relative_intensity": 10, "raman_active": false, "kinetic_energy": "O 95%", "motion": "stretches Sb–O"}, {"frequency_cm-1": 672, "symmetry": "B2u (∥ b)", "relative_intensity": 39, "raman_active": false, "kinetic_energy": "O 95%", "motion": "stretches Sb–O"}, {"frequency_cm-1": 697, "symmetry": "B2u (∥ b)", "relative_intensity": 30, "raman_active": false, "kinetic_energy": "O 91%", "motion": "stretches Sb–O"}, {"frequency_cm-1": 706, "symmetry": "B3g", "relative_intensity": null, "raman_active": true, "kinetic_energy": "O 98%", "motion": "stretches Sb–O"}, {"frequency_cm-1": 711, "symmetry": "Ag", "relative_intensity": null, "raman_active": true, "kinetic_energy": "O 98%", "motion": "stretches Sb–O"}, {"frequency_cm-1": 727, "symmetry": "B1u (∥ c)", "relative_intensity": 22, "raman_active": false, "kinetic_energy": "O 96%", "motion": "stretches Sb–O"}, {"frequency_cm-1": 775, "symmetry": "B3g", "relative_intensity": null, "raman_active": true, "kinetic_energy": "O 97%", "motion": "stretches Sb–O"}, {"frequency_cm-1": 787, "symmetry": "B2u (∥ b)", "relative_intensity": 6, "raman_active": false, "kinetic_energy": "O 93%", "motion": "stretches Sb–O"}, {"frequency_cm-1": 789, "symmetry": "Ag", "relative_intensity": null, "raman_active": true, "kinetic_energy": "O 98%", "motion": "stretches Sb–O"}, {"frequency_cm-1": 847, "symmetry": "B1u (∥ c)", "relative_intensity": 6, "raman_active": false, "kinetic_energy": "O 98%", "motion": "stretches Sb–O"}, {"frequency_cm-1": 864, "symmetry": "B3g", "relative_intensity": null, "raman_active": true, "kinetic_energy": "O 95%", "motion": "stretches Sb–O"}]}, "ground_state": {"method": "r²SCAN", "program": "dft", "energy_above_hull_meV_per_atom": 0, "magnetic_order": "none"}, "notes_on_the_results": {"notes": ["The Born charges, as means over directions and each element's atoms, are 4.39 for La, 4.89 for Sb and −2.12 for O. A line's dipole needn't follow from the mean Born charges, since their principal values run from 3.11 to 5.83 for La and from −3.42 to −1.29 for O.", "The remaining notes are on the crystal's structure and ground state.", "The crystal's relaxation began in space group P2_1/m with 26 atoms in the primitive cell, and ended within 0.03 Å of the higher symmetry of space group Cmcm."]}, "run_times": {"this_property": ["r²SCAN DFPT Γ-point phonons, permittivity and Born charges with their ground state (26 atoms, 48 k-points, further k-points of its own for the field's response): 2.1 min on 16 vCPUs (AMD EPYC)."]}}